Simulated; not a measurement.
{"material": "amorphous Zr₈₇Ti₁₃ oxide", "nominal_atomic_percent": {"O": 66.67, "Ti": 4.33, "Zr": 29.0}, "how_its_cells_were_made": "The learned potential PET-MAD-S 1.6 cooled 6 melts of about 100 atoms (starting temperature 3500 to 4000 K) at 78 to 240 K/ps, with its pressure corrected to DFT's, to 45% of their starting temperature, and then to 300 K in a few ps. VASP, in r²SCAN+rVV10 without spin, then relaxed each glass's atoms and volume at 0 K. Springs kept the hot anions from pairing. So fast a quench leaves more disorder than a real glass has, and the composition may really crystallise or unmix.", "cell": "Number 1 of 6. One cell's values scatter about the glass's.", "atoms_in_the_cell": {"O": 66, "Ti": 4, "Zr": 29}, "structure": {"method": "A learned potential's quench, last relaxed in r²SCAN+rVV10 by our DFT code.", "cubic_cell_side_angstrom": 10.775, "positions_angstrom": {"O": [[9.27, 6.58, 9.9], [4.16, 0.11, 2.46], [9.35, 10.16, 2.67], [7.32, 1.58, 8.52], [10.27, 9.03, 7.21], [6.17, 7.08, 3.44], [4.55, 10.49, 5.09], [6.49, 8.68, 9.81], [3.13, 8.75, 3.49], [4.32, 6.24, 9.26], [5.06, 3.16, 7.41], [2.13, 2.03, 3.3], [10.46, 5.31, 1.06], [3.63, 5.52, 4.54], [10.65, 2.95, 2.8], [9.84, 3.51, 9.85], [7.05, 9.46, 4.73], [2.04, 6.31, 10.54], [4.79, 0.12, 7.9], [9.57, 8.05, 4.39], [1.7, 4.57, 8.41], [4.67, 3.73, 10.26], [5.77, 4.28, 3.63], [3.83, 2.21, 4.99], [7.46, 0.28, 0.11], [9.92, 5.7, 6.84], [4.89, 0.38, 10.47], [9.18, 2.22, 4.85], [4.78, 8.5, 1.57], [7.64, 6.82, 5.32], [10.16, 1.13, 0.58], [8.18, 7.46, 7.69], [7.25, 1.97, 2.8], [1.32, 8.32, 1.42], [7.45, 4.35, 5.63], [1.39, 4.19, 4.72], [4.47, 5.66, 1.27], [2.31, 9.33, 7.82], [1.7, 2.91, 10.72], [7.34, 7.67, 1.35], [7.79, 4.95, 2.04], [9.42, 5.2, 3.85], [9.94, 1.32, 8.42], [0.61, 7.58, 9.02], [7.76, 10.09, 7.5], [4.55, 7.73, 5.31], [7.38, 3.1, 0.22], [2.02, 1.26, 8.34], [9.32, 10.6, 5.47], [7.76, 4.61, 8.48], [1.24, 6.77, 3.71], [9.73, 7.73, 1.92], [2.24, 0.24, 0.27], [1.34, 10.53, 2.73], [4.64, 2.73, 1.93], [6.69, 10.22, 2.41], [2.31, 4.4, 2.11], [3.41, 8.72, 10.08], [1.44, 8.94, 5.19], [5.95, 5.89, 7.08], [1.37, 0.71, 5.62], [6.61, 5.6, 10.51], [2.26, 6.74, 6.65], [6.93, 1.38, 5.6], [0.28, 3.08, 6.73], [9.54, 9.12, 10.22]], "Ti": [[9.58, 8.09, 8.73], [2.81, 7.28, 4.85], [8.05, 5.61, 6.95], [1.03, 9.88, 6.65]], "Zr": [[0.46, 2.36, 4.78], [5.28, 8.98, 3.65], [5.66, 5.92, 5.07], [7.97, 3.64, 3.86], [8.72, 1.8, 10.11], [2.88, 0.27, 4.17], [5.68, 4.61, 8.64], [0.2, 7.1, 0.25], [3.6, 3.65, 3.57], [0.32, 8.74, 3.23], [8.31, 9.35, 1.08], [6.43, 10.51, 9.06], [8.01, 0.34, 3.88], [8.24, 6.85, 3.19], [5.48, 7.33, 0.09], [5.72, 1.01, 1.44], [5.11, 1.48, 6.36], [1.06, 1.59, 1.43], [0.95, 5.07, 6.61], [3.18, 10.73, 9.22], [2.62, 7.29, 8.74], [8.43, 8.67, 6.0], [0.76, 2.74, 8.78], [2.99, 9.42, 1.36], [2.97, 4.58, 0.13], [5.91, 4.3, 1.33], [8.57, 1.14, 6.91], [0.47, 4.97, 2.91], [8.61, 4.89, 10.69]]}}, "density": {"method": "The volume that VASP's r²SCAN+rVV10 gave after the learned potential's quench.", "known_error": "It was 4% from the measured density (root mean square) in 45 oxide glasses and dense films.", "g_per_cm3": 5.17}, "thermal_conductivity": {"method": "Calculated by the harmonic theory of Allen and Feldman, in r²SCAN+rVV10 without spin, by our plane-wave PAW DFT code. That relaxed the cell's atoms again at its volume, to 0.003 eV/Å, and found its force constants by perturbation theory, at 500 eV and Γ. They were interpolated to 4×4×4 wavevectors, with the long-ranged forces of the Born charges. A mode's diffusivity sums its couplings to the others by the heat flux, and we gave that sum's delta function a Gaussian's standard deviation of 1.2 meV, which is four spacings of the lower half of the modes. The modes have Bose–Einstein statistics, and the structure is frozen at every temperature. Anharmonicity, the long free paths of sound waves, any electrons' heat and a film's interfaces are left out.", "known_error": "It usually reads low, and it failed its check on films. For about 55 bulk oxide glasses at room temperature, it gave a median 0.8 of the measured value, and 0.65 to 1.1 for eight in ten. About a quarter of those were measured as diffusivities, which we multiplied by our own heat capacities. For 19 oxide and nitride films the median was 0.8 too, but that range was 0.5 to 1.6, and it predicted the changes between one laboratory's films no better than assuming none. In–Zn and In–Ga–Zn oxides read 0.45 to 0.75, and no oxide of Hf or Zr could be checked. Other temperatures are nearly unchecked, and the cold values can be much lower still, as Si₃N₄'s was at 100 K.", "cautions": ["Some of these results are doubtful; see the notes after them."], "at_300_k_w_per_m_k": 1.03, "along_x_y_and_z_at_300_k_w_per_m_k": [1.04, 0.955, 1.09], "by_temperature_w_per_m_k": {"100 K": 0.493, "150 K": 0.704, "200 K": 0.853, "250 K": 0.957, "300 K": 1.03, "400 K": 1.12, "500 K": 1.17, "600 K": 1.2}, "notes_on_the_results": {"cautions": ["In this cell, some interpolated modes away from Γ are imaginary, and are left out."]}}, "dielectric_response": {"method": "Perturbation theory in r²SCAN+rVV10 by our DFT code, on a shifted 2×2×2 mesh, with the ions' part from the harmonic modes at Γ. One soft mode can dominate that part in a cell.", "known_error": "These weren't themselves checked against measurements. In 356 oxide cells both constants were a median 2% above those of a method in VASP, whose static constant erred by about 25% against measured oxides. That one was 1.6 to 1.8 times too high for five of nine films with much La or Zr, and only 0.4 to 0.6 of the four highest measured constants, those of Nb₂O₅, SrTa₂O₆, LaLuO₃ and a bismuth borate.", "electronic_dielectric_constant": 4.72, "static_dielectric_constant": 25.9, "mean_born_charges_e": {"O": -2.59, "Ti": 5.14, "Zr": 5.18}}, "notes_on_the_results": {"remarks": ["1 of the 6 melts showed Bragg peaks at first, and ended amorphous only when cooled again, faster."]}, "run_times": ["r²SCAN+rVV10 relaxation, perturbation theory with a field and Allen–Feldman sums in our DFT code (99 atoms): 493 s on 16 vCPUs (AMD EPYC)."]}